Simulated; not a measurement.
{"formula": "La3SbPO", "space_group": "P2_1/m", "property": "Bader charges", "method": {"name": "r²SCAN+rVV10, with Bader's analysis of the density", "program": "our DFT code", "known_error": "In our tests on over 100 crystals, our DFT code's and VASP's mean charges of an element differed by 0.01 e in the median, and by about 0.3 e at most, in perchlorates, where our DFT code's match a calculation with all the electrons."}, "notes": ["Sites are numbered by element in the order of the structure's list, and are given only where an element's atoms differ by 0.05 e or more.", "A Bader charge is not an oxidation state: in a salt it's usually smaller, and in an alloy it also counts how the atoms share the space.", "Our own script averages the atoms' charges, and gives any maximum of the density on a bond between two like atoms of a non-metal or metalloid to those atoms.", "Electrons between the atoms, as in an electride, count as an atom's unless the density has a maximum there.", "The values leave out spin–orbit coupling."], "structure": {"cell": {"a": 8.975, "b": 4.281, "c": 9.293, "beta": 102.05}, "sites": [["La", "2e", 0.0726, 0.25, 0.3349], ["La", "2e", 0.3278, 0.25, 0.9798], ["La", "2e", 0.6129, 0.25, 0.352], ["Sb", "2e", 0.6738, 0.25, 0.725], ["P", "2e", 0.1566, 0.25, 0.6571], ["O", "2e", 0.5869, 0.25, 0.0912]], "relaxed_in": "r²SCAN+rVV10", "starting_structure": "a calculated one from the Alexandria database"}, "values": {"mean_charges_e": {"La": 1.67, "Sb": -1.8, "P": -1.84, "O": -1.36}, "charges_of_unlike_sites_e": {"La1": 1.53, "La2": 1.84, "La3": 1.64}, "mean_basin_volumes_Å3": {"La": 25.4, "Sb": 49.6, "P": 34.8, "O": 14.1}}, "ground_state": {"method": "r²SCAN+rVV10", "program": "our DFT code", "energy_above_hull_meV_per_atom": 45, "magnetic_order": "none"}, "run_times": {"this_property": ["Our DFT code, r²SCAN+rVV10 single point with Bader charges (12 atoms, 252 k-points): 26 s on 16 vCPUs (AMD EPYC)."]}}